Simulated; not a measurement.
{"formula": "CrTeSe4", "space_group": "P2/m", "property": "lattice thermal conductivity", "of": {"temperature_K": 300}, "method": {"name": "the phonons' Boltzmann equation with three-phonon, four-phonon and isotope scattering but none by electrons or spins, and wave-like tunnelling between branches, on forces from r²SCAN+rVV10", "program": "The DFT code, phono3py 4.13 and FourPhonon 1.3, with our own scripts for the force constants", "known_error": "In our test on six metals, against the lattice's part in published calculations that have the electrons' scattering, three came within 15% and three were about 2 to 4 times too high, and four carbides and nitrides that we checked for their high values were 4 to 9 times too high."}, "notes": ["The crystal is taken as perfectly ordered, and any mixing of its elements on one kind of site, as in a solid solution, would usually lower the conductivity, and greatly if their masses differ widely.", "The conductivity is a mean over directions, for the perfect lattice as it is at 0 K, whether or not that survives to this temperature.", "The force constants were fitted to the forces in 244 randomly displaced supercells, without the long-range forces of Born charges, which need a gap.", "Across weak bonds the value is the least sure: in three layered crystals, other random supercells moved it by 11 to 24%, and the ratio of the best direction to the worst by up to 37%.", "The forces are those of the ferromagnetic state that was calculated, at 0 K. Heat that the spins carry is left out, and so is their scattering of phonons. That scattering would lower the lattice's part, above all where the spins are disordered.", "The strongest bonds set the cubic forces' share, which says little of a loosely held atom.", "The carriers' medians are weighted by the heat that each mode carries, and that of the free path needn't be the product of the other two. These medians follow whichever modes still carry the heat, so more scattering can raise them.", "The carriers' speed along a direction is only its part that way, and the figures that name no direction are of the mean.", "Branches are counted from the lowest at each wavevector.", "The phonons' mesh has 2,057 wavevectors, and a listed mode's share of the heat is that of all its equivalent wavevectors together. The modes nearest Γ also stand for the longer waves that the mesh misses, so their shares, and those of the lowest frequencies, depend on the mesh.", "Tunnelling between branches is in the conductivity, and is left out of the shares of the heat and of the medians.", "The grains' walls are taken to scatter every phonon. The values by axis within one grain include tunnelling.", "An element's sites are numbered in the order in which the structure lists them.", "The heat capacity and the diffusivity too are the vibrations' alone.", "The supercells' electrons are smeared by 0.2 eV, which weakens any anomaly that comes from the Fermi surface.", "Wavevectors q are in the reciprocal axes of the conventional cell.", "The values leave out spin–orbit coupling.", "The remaining notes are on the crystal's structure and ground state.", "Without a U, r²SCAN+rVV10 can turn an insulating sulfide or selenide with moments into a metal, as r²SCAN did GaV₄S₈ in our tests, though most such metals had no gap in HSE06 either.", "r²SCAN+rVV10 can give a metal moments that are too large, or that the real one lacks, and can choose the wrong order."], "caution": "Some of these results are doubtful; see the notes after them.", "values": {"conductivity_W_per_m_K": 8.3, "conductivity_by_axis_W_per_m_K": {"a": 1.5, "b": 13, "c": 10}, "isotopically_pure_conductivity_W_per_m_K": 8.5, "conductivity_in_100_nm_grains_W_per_m_K": 5.1, "conductivity_by_axis_within_one_100_nm_grain_W_per_m_K": {"a": 0.83, "b": 8.4, "c": 6.0}, "frequency_below_which_heat_is_carried_in_100_nm_grains_cm-1": {"50%": 61, "90%": 125}, "percent_of_heat_by_the_lowest_three_branches_in_100_nm_grains": 67, "lattice_thermal_diffusivity_mm2_per_s": 5.0, "isochoric_heat_capacity_MJ_per_m3_K": 1.65, "heat_carriers": {"median_free_path_nm": 49, "median_speed_km_per_s": 2.2, "median_lifetime_ps": 21, "percent_of_heat_capacity_that_carries_half_the_heat": 2.5}, "heat_carriers_along_the_best_direction": {"median_speed_km_per_s": 1.9, "median_lifetime_ps": 19, "percent_of_heat_capacity_that_carries_half_the_heat": 2.1}, "heat_carriers_along_the_worst_direction": {"median_speed_km_per_s": 0.96, "median_lifetime_ps": 43, "percent_of_heat_capacity_that_carries_half_the_heat": 0.33}, "frequency_below_which_heat_is_carried_cm-1": {"50%": 49, "90%": 103}, "percent_of_heat_by_frequency_cm-1": {"0 to 20": 11, "20 to 40": 27, "40 to 60": 24, "60 to 80": 16, "80 to 100": 11, "100 to 120": 4, "120 to 140": 2, "over 140": 5}, "percent_of_heat_by_branch": {"1": 16, "2": 28, "3": 32, "4": 9, "5": 7, "6": 2, "7 to 18": 6}, "modes_that_carry_the_most_heat": [{"branch": 3, "at": "q = (0, 1/17, 0)", "equivalent_wavevectors": 2, "frequency_cm-1": 22, "speed_km_per_s": 4.2, "lifetime_ps": 160, "percent_of_heat": 2.0}, {"branch": 3, "at": "q = (1/11, 1/17, 0)", "equivalent_wavevectors": 4, "frequency_cm-1": 24, "speed_km_per_s": 3.9, "lifetime_ps": 80, "percent_of_heat": 1.5}, {"branch": 3, "at": "q = (0, 1/17, 1/11)", "equivalent_wavevectors": 4, "frequency_cm-1": 31, "speed_km_per_s": 4.3, "lifetime_ps": 58, "percent_of_heat": 1.2}, {"branch": 3, "at": "q = (0, 0, 1/11)", "equivalent_wavevectors": 2, "frequency_cm-1": 21, "speed_km_per_s": 4.5, "lifetime_ps": 97, "percent_of_heat": 1.2}, {"branch": 2, "at": "q = (1/11, 1/17, −1/11)", "equivalent_wavevectors": 4, "frequency_cm-1": 18, "speed_km_per_s": 2.5, "lifetime_ps": 160, "percent_of_heat": 1.0}, {"branch": 2, "at": "q = (1/11, 1/17, 0)", "equivalent_wavevectors": 4, "frequency_cm-1": 16, "speed_km_per_s": 2.8, "lifetime_ps": 110, "percent_of_heat": 1.0}, {"branch": 3, "at": "q = (1/11, 0, −1/11)", "equivalent_wavevectors": 2, "frequency_cm-1": 23, "speed_km_per_s": 3.9, "lifetime_ps": 110, "percent_of_heat": 1.0}, {"branch": 3, "at": "q = (1/11, 1/17, 1/11)", "equivalent_wavevectors": 4, "frequency_cm-1": 32, "speed_km_per_s": 4.1, "lifetime_ps": 51, "percent_of_heat": 0.9}], "heat_capacity_weighted_anharmonic_linewidth_percent_of_frequency": 0.91, "cubic_forces_at_classical_thermal_displacements_percent_of_harmonic": 16, "four_phonon_percent_of_heat_carrying_phonons_scattering": 5, "tunnelling_percent_of_conductivity": 1}, "structure": {"cell": {"a": 5.856, "b": 3.732, "c": 6.569, "beta": 91.85}, "sites": [["Cr", "1a", 0, 0, 0], ["Te", "1f", 0, 0.5, 0.5], ["Se", "2m", 0.2635, 0, 0.3108], ["Se", "2n", 0.2446, 0.5, 0.8597]], "relaxed_in": "r²SCAN+rVV10", "starting_structure": "a calculated one from the Alexandria database"}, "ground_state": {"method": "r²SCAN+rVV10", "program": "dft", "energy_above_hull_meV_per_atom": 13, "magnetic_order": "ferromagnetic", "kind_of_order_is_decided_in_this_method": false}, "notes_on_the_results": {"notes": ["Its phonons live so long that scattering by electrons, which is left out, may well dominate. So the conductivity may be several times too high, and fall too fast with temperature.", "In r²SCAN+rVV10 the crystal has no gap, or one of under 0.1 eV. Heat that electrons carry, which is most of a good metal's, is left out, and so is their scattering of phonons. In our test, InAs, InSb and black phosphorus, whose calculated gaps are under 0.1 eV, came within 13% of their measured conductivities. Cu, TiC and θ-TaN came within 15% of the lattice's part in published calculations that have that scattering, but W was 4 times as high. Al was about 2 to 3.5 times as high as published even without it. TiN, HfN, TaC and NbC, which were checked for their high values, were 4 to 9 times as high as published lattice parts.", "The conductivity would be 6% higher without four-phonon scattering, and 6% lower in the relaxation-time approximation.", "Our own correction for the longest sound waves, which phono3py's mesh samples poorly, gives 7% of the conductivity.", "By the fitted force constants, the lowest optical mode at Γ is 82 cm⁻¹, with 63% of its kinetic energy on Se (38% on Se2 and 25% on Se1), 24% on Te and 13% on Cr; and the lowest mode of the waves that double the cell, at q = (1/2, 0, 0), is 22 cm⁻¹, moving the atoms mostly along b, with 56% of its kinetic energy on Se (29% on Se1 and 27% on Se2) and 35% on Te. Under 40 cm⁻¹ the fit can be off by tens of cm⁻¹, and can hide a weak instability. A mode can be low because its atoms are heavy, so these shares needn't show which atom is held most loosely.", "A separate calculation of its harmonic spectrum, by frozen waves, found no imaginary mode at its own wavevectors.", "The remaining notes are on the crystal's structure and ground state.", "The magnetic order is undecided, since the lowest states are too close to rank with confidence."]}, "run_times": {"this_property": ["Drawing of randomly displaced supercells: 2 s on 4 vCPUs (AMD EPYC).", "r²SCAN+rVV10 single point, 248 runs (spin-polarised): from 21 s (18 atoms, 42 k-points) to 84 s (30 atoms, 4×4×4 k-mesh) on 16 vCPUs (AMD EPYC), summing to 2.6 h.", "phono3py and FourPhonon, phonon Boltzmann transport with three-phonon scattering and randomly sampled four-phonon processes, after a fit of force constants to given forces (6 atoms, 2,057 three-phonon q-points): 4.7 min on 16 vCPUs (AMD EPYC).", "Together these used 43 vCPU-hours."]}}